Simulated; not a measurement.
{"formula": "NbCrB4", "space_group": "P6/mmm", "property": "orbital make-up of the electronic states", "method": {"name": "r²SCAN, with Löwdin's projections of the states", "program": "our DFT code", "known_error": "In our tests on 61 crystals, our DFT code and VASP agreed within 0.05 eV on a centre and 1 point on a share nine times in ten, but another choice of orbitals often changes a share by 10 to 60% of itself, and typically moves a centre by 0.1 eV, or by 0.3 for an early metal's d and 0.7 for a metal's p."}, "notes": ["Our DFT code projects the states on free atoms' orbitals, made orthogonal by Löwdin's method, and our own script averages over energy, so counts and shares are approximate.", "A shell's centre is the mean energy of the middle 80% of its filled states, over all its element's atoms, and its marks are the means around their 10% and 90% points. Its count includes its share of the bonds, so a formally empty shell has one too.", "Energies are from the Fermi level, and states are counted down to −17 eV. A shell may have gaps between its marks, so its centre is a mean and needn't be a level. Weight in a distant band can pull a mark far out, and the centre too.", "Densities of states are of both spins, and are converged to about 5%, except beside narrow peaks and in dips. Those at the Fermi level are averaged over about 0.1 eV, so beside a steep edge they take in its tail.", "The rest of the states lies in shells that aren't named, such as most elements' outer s, or in no orbital, as between the atoms. Most metals' empty p shells aren't projected on, so their neighbours' counts and shares take in part of that weight.", "The remaining notes are on the crystal's structure and ground state.", "r²SCAN can give a metal moments that are too large, or that the real one lacks, and can choose the wrong order."], "values": {"filled_shells": {"Nb 4d": {"electrons_per_atom": 4.0, "centre_eV": -4.25, "lower_mark_eV": -9.6, "upper_mark_eV": -0.9}, "Cr 3d": {"electrons_per_atom": 5.0, "centre_eV": -2.56, "lower_mark_eV": -6.9, "upper_mark_eV": -0.4}, "B 2p": {"electrons_per_atom": 2.5, "centre_eV": -5.78, "lower_mark_eV": -10.5, "upper_mark_eV": -2.7}}, "states_at_the_fermi_level_per_eV_per_atom": 0.24, "mean_states_per_eV_per_atom_in_ranges_from_the_fermi_level": {"−1.5 to 0 eV": 0.36, "−0.3 to 0 eV": 0.28, "0 to 0.3 eV": 0.18, "0 to 1.5 eV": 0.28}, "shares_at_the_fermi_level_percent": {"Cr 3d": 46, "Nb 4d": 33, "B 2p": 19, "the rest": 2}, "states_at_the_fermi_level_per_eV_per_atom_of_its_element": {"Nb 4d": 0.48, "Cr 3d": 0.68, "B 2p": 0.07}}, "structure": {"cell": {"a": 3.044, "c": 6.449}, "sites": [["Nb", "1a", 0, 0, 0], ["Cr", "1b", 0, 0, 0.5], ["B", "4h", "1/3", "2/3", 0.264]], "relaxed_in": "r²SCAN", "starting_structure": "a calculated one from the Open Quantum Materials Database"}, "ground_state": {"method": "r²SCAN", "program": "our DFT code", "energy_above_hull_meV_per_atom": 0, "magnetic_order": "antiferromagnetic"}, "notes_on_the_results": {"notes": ["Within 1.5 eV of the Fermi level the density of states, per eV and atom and averaged over about 0.1 eV, is highest (0.68) at −0.50 eV. It stays above half of that from −1.13 to −0.28 eV. Within 1.5 eV of the Fermi level it is lowest (0.16) at +0.20 eV."]}, "run_times": {"this_property": ["Our DFT code, r²SCAN single point with density of states (12 atoms, 507 k-points, 3,125-point k-mesh for the density of states, spin-polarised): 12 s on 16 vCPUs (AMD EPYC)."]}}